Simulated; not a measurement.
{"formula": "Mn2Rh2O7", "space_group": "Fd-3m", "property": "plasma frequency and Fermi velocity", "method": {"name": "r²SCAN+U (U = 1.7 eV on Mn)", "program": "The DFT code and BoltzTraP2 26.3.1", "known_error": "In our tests on 28 metals, its plasma frequencies missed the measured ones by 13% in the median and were mostly too high, most of all in the magnets Fe and FeSn, at 1.7 and 2.6 times the measured."}, "notes": ["BoltzTraP2 interpolated the bands from 560 irreducible k-points. The sums over the Fermi surface are at 300 K, without spin–orbit coupling. The plasma frequency is Drude's, unscreened. All electrons are taken to have one mean free path λ, which isn't calculated. Correlations that make electrons heavier are left out.", "These figures depend on the U, and this method can leave a real Mott insulator metallic.", "These are the figures of the magnetic order that is given, and can change much with that order.", "The remaining notes are on the crystal's structure and ground state.", "r²SCAN+U can choose the wrong magnetic order, or give one to a crystal that really has none."], "caution": "The crystal's structure or ground state is in some doubt; see the notes after the results.", "structure": {"origin_choice": 2, "cell": {"a": 9.756}, "sites": [["Mn", "16c", 0, 0, 0], ["Rh", "16d", 0.5, 0.5, 0.5], ["O", "8a", 0.125, 0.125, 0.125], ["O", "48f", 0.4092, 0.125, 0.125]], "relaxed_in": "r²SCAN+U (U = 1.7 eV on Mn)", "starting_structure": "a calculated one from the Alexandria database"}, "values": {"plasma_frequency_eV": 1.9, "rms_fermi_velocity_1e5_m_per_s": 1.69, "resistivity_times_mean_free_path_1e-16_ohm_m2": 26.2, "spin_polarisation_of_current_percent": 100}, "ground_state": {"method": "r²SCAN+U", "program": "dft", "energy_above_hull_meV_per_atom": 152, "magnetic_order": "ferrimagnetic"}, "notes_on_the_results": {"notes": ["The mean plasma frequency is 1.90 eV for the majority spin and 0.00 eV for the minority spin, which add in squares. In these sums the two spins have 0.51 and 0.00 states per eV and atom. With one relaxation time, the current's spin polarisation is 100%, in favour of the majority spin.", "The remaining notes are on the crystal's structure and ground state.", "The crystal comes out as a metal with its U, which suits insulators: a U favours moments, and an order of charges or orbitals that would open a gap can be missed.", "The ground state leaves out spin–orbit coupling, which is strong on Rh, and can change or remove the moments, and with them the order and any gap."]}, "run_times": {"this_property": ["r²SCAN+U single point with band energies, 10 runs (22 atoms, 7×7×7 k-mesh, spin-polarised): from 13 s (bands at 20 k-points) to 2.7 min (bands at 320 k-points) on 16 vCPUs, summing to 10 min.", "BoltzTraP2, band interpolation and Boltzmann transport, 5 runs (22 atoms): from 4 s (13 bands, 104 irreducible k-points) to 13 s (13 bands, 560 irreducible k-points) on 4 vCPUs (AMD EPYC), summing to 35 s.", "Together these used 2.8 vCPU-hours."]}}